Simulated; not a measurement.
{"formula": "TaRu3", "space_group": "I4/mmm", "property": "relaxed structure and formation energy", "method": {"name": "r²SCAN", "program": "dft", "known_error": "On alloys and other crystals with few anions or none in our tests, it missed measured formation enthalpies by 0.05 eV per atom and volumes by 1.5% on average. Its competing phases and elements may have used one too. Put on one zero, their energies agreed within 0.13 meV per atom in nine of ten, but about one magnetic run in fifty ended in another state."}, "notes": ["A learned potential took the relaxation's first steps, and DFT finished it. No distortion of lower symmetry was looked for, except any that an order of spins or orbitals brings, so the crystal may be unstable against one.", "The values with spin–orbit coupling rest on a further run, with no atom moved. All the others leave it out.", "The hull is built from a list of measured and predicted phases of these elements, in the same method. Most of those were relaxed by a learned potential and then loosely by DFT, which in a few left the potential's cell as it was.", "In our tests the cohesive energies of 22 transition metals missed by 0.4 eV per atom on average, and a compound carries its elements' errors in proportion.", "The states at the Fermi level are averaged over about 0.1 eV.", "A label such as Ru1 counts that element's sites, in the structure's order.", "The formation energy is relative to bcc Ta and hcp Ru."], "structure": {"cell": {"a": 3.856, "c": 15.658}, "sites": [["Ta", "4e", 0, 0, 0.1196], ["Ru", "4c", 0, 0.5, 0], ["Ru", "4d", 0, 0.5, 0.25], ["Ru", "4e", 0, 0, 0.3716]], "relaxed_in": "r²SCAN", "before_relaxation": {"source": "a calculated one from the Alexandria database", "space_group": "I4/mmm", "cell": {"a": 3.885, "c": 15.792}, "sites": [["Ta", "4e", 0, 0, 0.1198], ["Ru", "4c", 0, 0.5, 0], ["Ru", "4d", 0, 0.5, 0.25], ["Ru", "4e", 0, 0, 0.3714]]}}, "values": {"formation_energy_eV_per_atom": -0.185, "energy_above_hull_meV_per_atom": 83, "cohesive_energy_eV_per_atom": 6.9, "band_gap_eV": 0.0, "states_at_fermi_level_per_eV_per_atom": 0.98, "unenhanced_sommerfeld_coefficient_mJ_per_K2_per_mol_of_atoms": 2.3, "density_g_per_cm3": 13.81, "volume_Å3_per_atom": 14.55, "magnetic_order": "none", "formation_energy_with_spin_orbit_eV_per_atom": -0.188, "band_gap_with_spin_orbit_eV": 0.0, "states_at_fermi_level_with_spin_orbit_per_eV_per_atom": 0.98, "dimensions_of_bonding": 3, "is_polar": false, "nearest_neighbours_Å": {"Ta–Ru": 2.69, "Ru–Ru": 2.71}, "neighbours": {"Ta": "12 Ru (4 at 2.69, 4 at 2.73 and 4 at 2.81 Å) [cuboctahedron]", "Ru1": "4 Ta at 2.69 Å and 8 Ru (4 at 2.73 and 4 at 2.79 Å) [cuboctahedron]", "Ru2": "8 Ru (4 at 2.71 and 4 at 2.73 Å) and 4 Ta at 2.81 Å [cuboctahedron]", "Ru3": "8 Ru (4 at 2.71 and 4 at 2.79 Å) and 4 Ta at 2.73 Å [cuboctahedron]"}, "shortest_distances_of_other_pairs_Å": {"Ta–Ta": 3.74}, "lowest_mixture_of_other_formulas": [{"formula": "Ta3Ru5", "space_group": "Pbam", "share_of_atoms": 0.667, "formation_energy_eV_per_atom": -0.401, "structure_is_by_analogy": true}, {"formula": "Ru", "share_of_atoms": 0.333}], "energy_above_that_mixture_meV_per_atom": 83}, "notes_on_the_results": {"notes": ["Another structure of this formula, one from the Materials Project in space group Pm-3m, lies 18 meV per atom below the crystal. That structure has a formation energy of −0.202 eV per atom and 14.5 Å³ per atom, and is listed with 4 atoms in its primitive cell. On its own mesh of k-points, that structure's gap is zero in r²SCAN.", "No lower state came from starting with parallel or opposed spins."]}, "run_times": {"relaxation_and_ground_state": ["The learned potential PET-MAD, first guess at the structure, which DFT may not use (8 atoms): 10 s on 4 vCPUs (Intel Xeon).", "r²SCAN single point, 19 runs: from 7 s (8 atoms, 400 k-points, light settings) to 40 s (16 atoms, 196 k-points, spin-polarised, light settings) on 4 vCPUs (AMD EPYC), summing to 5.1 min.", "r²SCAN single point, 2 runs (16 atoms, spin-polarised, light settings): 13 s (200 k-points) and 18 s (288 k-points) on 16 vCPUs (AMD EPYC).", "r²SCAN relaxation (8 atoms, 400 k-points, 6 steps): 20 s on 4 vCPUs (AMD EPYC).", "r²SCAN single point with band energies (8 atoms, 400 k-points, bands at 172 k-points): 18 s on 4 vCPUs (AMD EPYC).", "r²SCAN single point with density of states (8 atoms, 243 k-points, 1,944-point k-mesh for the density of states): 16 s on 4 vCPUs (AMD EPYC).", "r²SCAN+SOC single point with density of states (8 atoms, 243 k-points, 1,944-point k-mesh for the density of states): 18 s on 16 vCPUs (AMD EPYC).", "Together these used 38 vCPU-minutes."]}}